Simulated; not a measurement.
{"formula": "Li4Ir2GaSi", "space_group": "P-4m2", "property": "relaxed structure and formation energy", "method": {"name": "r²SCAN", "program": "our DFT code", "known_error": "On alloys and other crystals with few anions or none in our tests, it missed measured formation enthalpies by 0.05 eV per atom and volumes by 1.5% on average. Its competing phases and elements may have used any of our builds. Put on one zero, their energies agreed within 0.13 meV per atom in nine of ten, but about one magnetic run in fifty ended in another state."}, "notes": ["A learned potential took the relaxation's first steps, and DFT finished it. No distortion of lower symmetry was looked for, except any that an order of spins or orbitals brings, so the crystal may be unstable against one.", "The values with spin–orbit coupling rest on a further run, with no atom moved. All the others leave it out. In our tests on six compounds, our DFT code and VASP differed by 0.01 eV per atom on average in the coupling's effect on the formation energy.", "The hull is built from a list of measured and predicted phases of these elements, in the same method. Most of those were relaxed by a learned potential and then loosely by DFT, which in a few left the potential's cell as it was.", "In our tests the cohesive energies of 22 transition metals missed by 0.4 eV per atom on average, and a compound carries its elements' errors in proportion.", "The states at the Fermi level are averaged over about 0.1 eV.", "A label such as Li1 counts that element's sites, in the structure's order.", "The formation energy is relative to bcc Li, fcc Ir, α-Ga and diamond Si.", "Our list of phases has no other structure of this formula, so none was compared."], "values": {"formation_energy_eV_per_atom": -0.514, "energy_above_hull_meV_per_atom": 26, "cohesive_energy_eV_per_atom": 4.02, "band_gap_eV": 0.0, "states_at_fermi_level_per_eV_per_atom": 0.28, "unenhanced_sommerfeld_coefficient_mJ_per_K2_per_mol_of_atoms": 0.65, "density_g_per_cm3": 8.4, "volume_Å3_per_atom": 12.6, "magnetic_order": "none", "formation_energy_with_spin_orbit_eV_per_atom": -0.499, "band_gap_with_spin_orbit_eV": 0.0, "states_at_fermi_level_with_spin_orbit_per_eV_per_atom": 0.29, "dimensions_of_bonding": 3, "is_polar": false, "nearest_neighbours_Å": {"Ir–Si": 2.48, "Li–Ir": 2.48, "Li–Ga": 2.54, "Li–Li": 2.54}, "neighbours": {"Li1": "4 Li at 2.54 Å, 4 Ir at 2.61 Å, 4 Ga at 2.93 Å and 2 Si at 2.94 Å", "Li2": "4 Ir at 2.48 Å, 4 Li at 2.54 Å, 4 Si at 2.93 Å and 2 Ga at 2.94 Å", "Li3": "4 Li at 2.54 Å, 2 Si at 2.54 Å, 2 Ga at 2.54 Å and 5 Ir (1 at 2.83 and 4 at 2.93 Å)", "Ir": "9 Li at 2.48 to 2.93 Å, 2 Si at 2.48 Å and 2 Ga at 2.61 Å", "Ga": "10 Li (4 at 2.54, 4 at 2.93 and 2 at 2.94 Å) and 4 Ir at 2.61 Å", "Si": "4 Ir at 2.48 Å and 10 Li (4 at 2.54, 4 at 2.93 and 2 at 2.94 Å)"}, "shortest_distances_of_other_pairs_Å": {"Ir–Ir": 3.99}, "lowest_mixture_of_other_formulas": [{"formula": "Li3IrSi", "space_group": "P2_13", "share_of_atoms": 0.469, "formation_energy_eV_per_atom": -0.54, "structure_is_from": "our own calculations"}, {"formula": "Li2IrGa", "space_group": "F-43m", "share_of_atoms": 0.25, "formation_energy_eV_per_atom": -0.447, "structure_is_from": "the Materials Project"}, {"formula": "Li2IrGa2", "space_group": "R-3m", "share_of_atoms": 0.156, "formation_energy_eV_per_atom": -0.531, "structure_is_by_analogy": true}, {"formula": "LiIr2Si", "space_group": "Fm-3m", "share_of_atoms": 0.125, "formation_energy_eV_per_atom": -0.741, "structure_is_from": "the Materials Project"}], "energy_above_that_mixture_meV_per_atom": 26}, "structure": {"cell": {"a": 4.137, "c": 5.888}, "sites": [["Li", "1a", 0, 0, 0], ["Li", "1c", 0.5, 0.5, 0.5], ["Li", "2g", 0, 0.5, 0.2508], ["Ir", "2g", 0, 0.5, 0.7309], ["Ga", "1b", 0.5, 0.5, 0], ["Si", "1d", 0, 0, 0.5]], "relaxed_in": "r²SCAN", "before_relaxation": {"source": "a calculated one from the Open Quantum Materials Database", "space_group": "P-4m2", "cell": {"a": 4.167, "c": 5.893}, "sites": [["Li", "1a", 0, 0, 0], ["Li", "1c", 0.5, 0.5, 0.5], ["Li", "2g", 0, 0.5, 0.2509], ["Ir", "2g", 0, 0.5, 0.7311], ["Ga", "1b", 0.5, 0.5, 0], ["Si", "1d", 0, 0, 0.5]]}}, "notes_on_the_results": {"notes": ["The relaxed crystal is itself among the listed phases, one from OQMD.", "No moments survive from a start with parallel spins."]}, "run_times": {"relaxation_and_ground_state": ["The learned potential PET-MAD, first guess at the structure, which DFT may not use (8 atoms): 7 s on 4 vCPUs (AMD EPYC).", "Our DFT code, r²SCAN single point, 4 runs (8 atoms): from 4 s (288 k-points, light settings) to 7 s (288 k-points, spin-polarised, light settings) on 4 vCPUs (AMD EPYC), summing to 23 s.", "Our DFT code, r²SCAN relaxation (8 atoms, 392 k-points, 5 steps): 9 s on 4 vCPUs (AMD EPYC).", "Our DFT code, r²SCAN relaxation (8 atoms, 864 k-points, 4 steps): 8 s on 16 vCPUs (Intel Xeon).", "Our DFT code, r²SCAN single point with band energies (8 atoms, 490 k-points, bands at 207 k-points): 9 s on 4 vCPUs (AMD EPYC).", "Our DFT code, r²SCAN single point with density of states (8 atoms, 245 k-points, 1,960-point k-mesh for the density of states): 7 s on 4 vCPUs (AMD EPYC).", "Our DFT code, r²SCAN+SOC single point with density of states (8 atoms, 245 k-points, 1,960-point k-mesh for the density of states): 30 s on 16 vCPUs (AMD EPYC).", "Together these used 14 vCPU-minutes."]}}